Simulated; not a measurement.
{"formula": "CsNbO3", "space_group": "P2_1/c", "property": "refractive index and optical absorption", "method": {"name": "r²SCAN by independent particles, moved to HSE06's gap, without excitons, local fields, phonons or spin–orbit coupling", "program": "dft", "known_error": "In our tests on 54 crystals with direct gaps over 1.2 eV, it missed the refractive index measured below the gap by 3% on average, while Abbe numbers were about a quarter too high, and absorption near the edge was often only half the measured."}, "notes": ["The onsets share the error of HSE06's gap. In our tests on 35 oxides of early transition metals to which it gave over 4 eV, HSE06's gap was always wider than the measured one, mostly an edge of absorption, by 1.0 eV on average.", "The remaining notes are on the crystal's structure and ground state.", "In a wide-gap oxide of Ti, V, Nb, Ta, Mo or W, the gap in r²SCAN is typically 0 to 15% below the measured edge of absorption, by our tests."], "structure": {"cell": {"a": 5.13, "b": 16.032, "c": 9.248, "beta": 93.16}, "sites": [["Cs", "4e", 0.0944, 0.2419, 0.2066], ["Cs", "4e", 0.3845, 0.6067, 0.0123], ["Nb", "4e", 0.0288, 0.5018, 0.3151], ["Nb", "4e", 0.4608, 0.6042, 0.5528], ["O", "4e", 0.108, 0.0442, 0.3504], ["O", "4e", 0.1712, 0.608, 0.6739], ["O", "4e", 0.2492, 0.0354, 0.0403], ["O", "4e", 0.2491, 0.5998, 0.3696], ["O", "4e", 0.3223, 0.0648, 0.766], ["O", "4e", 0.4392, 0.2109, 0.9563]], "relaxed_in": "r²SCAN", "starting_structure": "a measured one from the Crystallography Open Database"}, "values": {"refractive_index_at_long_wavelengths": 1.88, "electronic_permittivity": 3.55, "refractive_index_at_589_nm": 1.92, "refractive_index_at_589_nm_by_polarisation": {"at 22° from c": 1.9, "along b": 1.92, "at 25° from a": 1.94}, "birefringence_at_long_wavelengths": 0.038, "birefringence_at_589_nm": 0.042, "abbe_number": 34, "onset_of_direct_absorption_at_1_per_μm_eV": 5.11, "onset_above_band_gap_eV": 0.05, "onset_of_direct_absorption_at_10_per_μm_eV": 5.46, "direct_absorption_at_589_nm_per_μm": 0, "efficiency_of_an_ideal_solar_cell_0.5_μm_thick_by_direct_absorption_percent": 0.0}, "ground_state": {"method": "r²SCAN", "program": "dft", "energy_above_hull_meV_per_atom": 0, "magnetic_order": "none"}, "notes_on_the_results": {"notes": ["Every transition is moved up by 1.07 eV, which makes the least direct gap 5.10 eV, as in HSE06. The band gap in HSE06 is 5.06 eV, and without phonons nothing is absorbed between the two.", "The transition across r²SCAN's least direct gap, at Γ, is weak: its Kane energy 2|p|²/m is 0.06 eV, as a mean over polarisations. That is summed over the 2 transitions within about 0.03 eV of the lowest. The first transition at that point whose mean Kane energy is 1 eV or more lies 0.39 eV higher.", "Some polarisation reaches 1 per μm at 5.10 eV, and at 5.33 eV all of them do, a spread of 0.23 eV. The first polarisation lies at 28° from c and the last along b, 90° apart. In between, the strongest absorption falls back to 1.4 per μm, at 5.24 eV.", "Up to 12 eV, the mean ε₂, smoothed by 0.1 eV, has peaks of 2.0 at 5.6 eV, 4.6 at 7.1 eV and 3.9 at 10.0 eV."]}, "run_times": {"this_property": ["HSE06 single point with band energies (40 atoms, 8 k-points, bands at 4 k-points): 34 s on 32 vCPUs (AMD EPYC).", "r²SCAN single point with independent-particle optics (40 atoms, 24 k-points, 348 bands, k·p interpolation between the k-points): 1.7 min on 16 vCPUs (AMD EPYC).", "r²SCAN single point with independent-particle optics (40 atoms, 24 k-points, 1 k-point for the optics, 119 empty bands): 41 s on 16 vCPUs (AMD EPYC).", "Together these used 57 vCPU-minutes."]}}